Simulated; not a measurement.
{"formula": "Li2CO3", "space_group": "C2/c", "property": "the electronic and static permittivities, Born charges and optical vibrations at Γ", "method": {"name": "the dielectric response, starting from the crystal as relaxed in r²SCAN+rVV10", "program": "our DFT code", "run_in": "r²SCAN+rVV10", "as_run": ["Our DFT code calculated the response to a field by perturbation theory in r²SCAN, and the vibrations at Γ from displacements in r²SCAN+rVV10, for the relaxed crystal."], "by_quantity": ["birefringence: r²SCAN, of the electrons alone, at long wavelengths; in size", "electronic permittivity: r²SCAN", "refractive index: r²SCAN, of the electrons alone, at long wavelengths"], "in_general": "Perturbation theory gives the electronic permittivity and, except in most magnets, the Born charges. Where it can't take the ground state's functional, another stands in. Harmonic vibrations give the ions' part. Against measurements, r²SCAN's electronic permittivity was typically 5% off (HSE06's 2%), at worst 31% high or 66% low, and the top frequency 3%. Across 120 crystals, r²SCAN's static permittivity was typically 4% off below 20, and 21% above. Our DFT code gives the electrons' response and force constants. A repeat uses VASP. Our own scripts take slopes where runs give only forces or Berry phases, impose symmetry and sum rules, find the modes, and apply Gonze and Lee's formulas."}, "notes": ["Our DFT code calculated the response to a field by perturbation theory in r²SCAN, and the vibrations at Γ from displacements in r²SCAN+rVV10, for the relaxed crystal."], "values": {"electronic_permittivity": "2.36 (in r²SCAN)", "static_permittivity": 5.3, "refractive_index": "1.535 (in r²SCAN)", "birefringence": "0.14 (in r²SCAN)", "lowest_optical_vibration_at_Γ_in_cm⁻¹": 97, "highest_vibration_at_Γ_without_the_longitudinal_shift_in_cm⁻¹": 1491, "highest_vibration_at_Γ_with_the_longitudinal_shift_in_cm⁻¹": 1627}, "structure": {"cell": {"a": 8.324, "b": 4.962, "c": 6.045, "beta": 114.64}, "sites": [["Li", "8f", 0.1961, 0.0541, 0.3337], ["C", "4e", 0, 0.5671, 0.25], ["O", "4e", 0, 0.8236, 0.25], ["O", "8f", 0.1467, 0.436, 0.3121]], "relaxed_in": "r²SCAN+rVV10", "starting_structure": "a measured one from the Crystallography Open Database"}, "notes_on_the_results": {"notes": ["Electronic permittivity ε∞, with the ions held: 2.50 along b, and from 2.07 to 2.50 in the plane of a and c, with a mean of 2.36. Well below the gap and above the vibrations, the mean gives a refractive index of 1.535, and the birefringence is 0.140.", "Born charges in e, as means over directions: Li +1.05, C +2.08 (principal values +0.49, +2.85 and +2.90), O1 −1.37 (principal values −2.27, −1.14 and −0.71), O2 −1.41 (principal values −2.32, −1.04 and −0.87).", "Static permittivity, with the ions free and the cell held: 4.78 along b, and from 4.86 to 6.22 in the plane of a and c, with a mean of 5.29. Of the 2.93 that the ions add to the mean, 0.66 comes from the vibration at 134 cm⁻¹ (kinetic energy 86% O and 13% Li), 0.63 from that at 367 cm⁻¹ (67% Li and 29% O) and 0.39 from that at 519 cm⁻¹ (82% Li and 15% O). The polar vibrations' mean frequency, weighted by what each adds and taken over inverse squares, is 248 cm⁻¹.", "Optical vibrations at Γ, without the longitudinal shift, run from 97 to 1491 cm⁻¹, and number 33. The lowest one's kinetic energy is 82% O and 11% C, and the highest one's 73% C and 27% O. With the field that a long polar wave brings, the highest frequency in any direction is 1627 cm⁻¹."]}, "run_times": {"this_calculation": ["Our DFT code, r²SCAN+rVV10 finite-difference Γ-point phonons with their ground state (12 atoms, 72 k-points): 28 min on 16 vCPUs (Intel Xeon).", "Our DFT code, r²SCAN DFPT permittivity and Born charges with their ground state (12 atoms, 72 k-points): 43 s on 16 vCPUs (Intel Xeon).", "Together these used 7.6 vCPU-hours."]}}